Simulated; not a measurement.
{"formula": "Sr6MgIn", "space_group": "I4/mmm", "property": "Bader charges", "method": {"name": "r²SCAN, with Bader's analysis of the density", "program": "our DFT code", "known_error": "In our tests on over 100 crystals, our DFT code's and VASP's mean charges of an element differed by 0.01 e in the median, and by about 0.3 e at most, in perchlorates, where our DFT code's match a calculation with all the electrons."}, "notes": ["Sites are numbered by element in the order of the structure's list, and are given only where an element's atoms differ by 0.05 e or more.", "A Bader charge is not an oxidation state: in a salt it's usually smaller, and in an alloy it also counts how the atoms share the space.", "Our own script averages the atoms' charges, and gives any maximum of the density on a bond between two like atoms of a non-metal or metalloid to those atoms.", "Electrons between the atoms, as in an electride, count as an atom's unless the density has a maximum there."], "structure": {"cell": {"a": 5.888, "c": 20.966}, "sites": [["Sr", "4e", 0, 0, 0.2494], ["Sr", "8g", 0, 0.5, 0.0951], ["Mg", "2a", 0, 0, 0], ["In", "2b", 0, 0, 0.5]], "relaxed_in": "r²SCAN", "starting_structure": "a calculated one from the Alexandria database"}, "values": {"mean_charges_e": {"Sr": 0.64, "Mg": -1.51, "In": -2.3}, "charges_of_unlike_sites_e": {"Sr1": -0.15, "Sr2": 1.03}, "mean_basin_volumes_Å3": {"Sr": 40.2, "Mg": 56.9, "In": 65.2}}, "ground_state": {"method": "r²SCAN", "program": "our DFT code", "energy_above_hull_meV_per_atom": 38, "magnetic_order": "none"}, "run_times": {"this_property": ["Our DFT code, r²SCAN single point with Bader charges (8 atoms, 243 k-points): 17 s on 4 vCPUs (AMD EPYC)."]}}